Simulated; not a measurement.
{"material": "amorphous Ti₀.₉Sm₀.₁O₁.₁₉N₀.₅₁ on monolayer MoS₂", "family": "amorphous insulators on monolayer channels", "design": {"channel": "MoS2", "host": "Ti", "guest": "Sm", "share": 0.1, "nitrogen": 0.3}, "what": "one cell of amorphous Ti₀.₉Sm₀.₁O₁.₁₉N₀.₅₁", "formula": "Sm4Ti35N20O46", "method": "Quenched from the melt with the learned potential PET-MAD, which also gave the vibrations, and relaxed with its cell in r²SCAN (our DFT code). The gap with vibrations is from one snapshot, so its difference from the gap at rest is noisy. A gap is at Γ. It passes over one filled level for every 20 anions, and up to as many empty ones that are spread over fewer than ten atoms. Our DFT code is version 0.2.0, and VASP is version 6.6.1, in our patched build r10. PET-MAD gives forces in two ways, as the gradient of its energy and by a quicker direct prediction, which needn't agree with it. This cell was quenched with the gradient, and the glasses in the method's own check against measurements with the direct forces. The optical permittivity is from r²SCAN in VASP.", "check_against_measurements": {"summary": "This method failed its check, against 20 barriers for holes by photoemission on MoS₂ and WS₂ of one or more layers. A change of insulator was 1.31 eV off (root mean square), where 0.5 was allowed and predicting no change gives 1.28. The values were 1.0 eV off, and the worst, one each of TiO₂ and ZnO, 2.5 eV. Three changes of channel on silica were 0.95 eV off, against 0.57. Six conduction edges by internal photoemission were from 0.4 eV too low to 1.4 eV too high. These figures are from before hydrogen was tethered to the anions in the melt. The channel's gap, which the barrier for electrons subtracts, is unchecked, as are the density, the permittivity and the bonds.", "properties": {}}, "known_limit": "Where our DFT code holds a lanthanide's 4f shell in the core, it uses pslibrary's PAW files with an added f projector. That projector was set by agreement with VASP, so a repeat in VASP isn't wholly independent.", "caveats": ["The learned potential treated Sm as Y. DFT has Sm with its 4f shell in the core, so the edges leave out any 4f levels.", "By our own rule, a cell is partly crystallised if its cations' strongest Bragg peak is over half a perfect crystal's. Glassy ones have 0.15 to 0.4 of it, and some lie between.", "The hybrid's gaps of these glasses can miss those of real films by about 2 eV either way. Silica's is 9.9 eV against a measured 8.9 (Afanas'ev and Stesmans, 2000)."], "quench_ps": 13.8, "partly_crystallised": false, "density_g_cm3": 4.013, "optical_permittivity_zz": 5.937, "gap_ev": {"r2scan": 2.489, "hse06": 3.394, "dielectric_dependent_pbe0": 3.488, "dielectric_dependent_pbe0_with_vibrations": 3.384}, "cations": {"Sm": {"anions_around": 7.5, "median_bond_angstrom": 2.414}, "Ti": {"anions_around": 5.343, "median_bond_angstrom": 1.942}}, "largest_force_left_ev_angstrom": 0.034, "structure_from_learned_potential": {"lattice_angstrom": [[11.051, 0.0, 0.0], [0.0, 11.051, 0.0], [0.0, 0.0, 11.051]], "sites_fractional": [["O", 0.1659, 0.9978, 0.3788], ["Ti", 0.6305, 0.2371, 0.7612], ["Ti", 0.8681, 0.2034, 0.4919], ["Ti", 0.7971, 0.7599, 0.5267], ["Ti", 0.6972, 0.8396, 0.9221], ["N", 0.4911, 0.2698, 0.16], ["N", 0.936, 0.013, 0.1798], ["Ti", 0.9822, 0.4012, 0.5899], ["O", 0.6713, 0.1798, 0.0346], ["O", 0.3067, 0.4518, 0.1545], ["Ti", 0.9694, 0.015, 0.9707], ["N", 0.5647, 0.1056, 0.6833], ["O", 0.6604, 0.8664, 0.5523], ["Ti", 0.4312, 0.547, 0.098], ["O", 0.8762, 0.7966, 0.6679], ["O", 0.213, 0.6041, 0.2951], ["O", 0.4083, 0.8393, 0.6445], ["O", 0.4613, 0.0448, 0.0521], ["O", 0.3937, 0.5168, 0.9324], ["Ti", 0.1832, 0.53, 0.4447], ["N", 0.9726, 0.1884, 0.0058], ["O", 0.4986, 0.5505, 0.2692], ["Ti", 0.1904, 0.7916, 0.9509], ["O", 0.7342, 0.107, 0.484], ["O", 0.8149, 0.4302, 0.9832], ["N", 0.4949, 0.2857, 0.8586], ["O", 0.9719, 0.2241, 0.6225], ["Ti", 0.2736, 0.32, 0.5727], ["O", 0.9949, 0.2067, 0.3702], ["N", 0.2944, 0.8106, 0.429], ["O", 0.3405, 0.1529, 0.3236], ["Ti", 0.7368, 0.4683, 0.6278], ["Ti", 0.8146, 0.2662, 0.9908], ["Ti", 0.5402, 0.9336, 0.652], ["N", 0.1303, 0.7444, 0.8011], ["O", 0.0126, 0.0001, 0.8], ["O", 0.6099, 0.8388, 0.0691], ["O", 0.7264, 0.6125, 0.5494], ["Ti", 0.362, 0.9535, 0.3656], ["O", 0.2768, 0.0715, 0.7537], ["Ti", 0.1334, 0.2687, 0.0162], ["O", 0.0029, 0.5874, 0.1982], ["O", 0.8888, 0.4771, 0.6998], ["N", 0.2278, 0.3609, 0.4096], ["N", 0.6316, 0.4923, 0.7788], ["O", 0.1573, 0.6861, 0.5533], ["Ti", 0.7874, 0.9399, 0.1468], ["Sm", 0.6411, 0.6909, 0.2202], ["O", 0.063, 0.361, 0.1675], ["Ti", 0.1204, 0.8355, 0.446], ["Ti", 0.1754, 0.1829, 0.3815], ["Ti", 0.3241, 0.7023, 0.5914], ["N", 0.0975, 0.9142, 0.0252], ["O", 0.1353, 0.4285, 0.9695], ["Ti", 0.0256, 0.8474, 0.718], ["Ti", 0.4603, 0.4619, 0.7961], ["O", 0.95, 0.7526, 0.4457], ["Ti", 0.5073, 0.2032, 0.0127], ["O", 0.1383, 0.2316, 0.8228], ["O", 0.833, 0.7776, 0.1465], ["Ti", 0.7086, 0.5428, 0.9241], ["Ti", 0.9687, 0.1791, 0.194], ["O", 0.0716, 0.8149, 0.2753], ["N", 0.1905, 0.1755, 0.5534], ["N", 0.8358, 0.3665, 0.4943], ["Ti", 0.3225, 0.122, 0.1569], ["Ti", 0.1186, 0.9558, 0.1922], ["O", 0.3504, 0.8433, 0.953], ["N", 0.8153, 0.2665, 0.194], ["Sm", 0.9025, 0.4316, 0.2941], ["O", 0.7528, 0.8223, 0.3537], ["O", 0.3634, 0.5915, 0.7172], ["Ti", 0.4318, 0.8791, 0.0874], ["Ti", 0.6556, 0.2057, 0.2222], ["Ti", 0.3688, 0.6812, 0.3308], ["Sm", 0.1918, 0.5382, 0.813], ["Ti", 0.1445, 0.5147, 0.1313], ["Ti", 0.9186, 0.7117, 0.2744], ["N", 0.4999, 0.8371, 0.311], ["N", 0.2991, 0.211, 0.9987], ["N", 0.3038, 0.9483, 0.1892], ["O", 0.6059, 0.8844, 0.7994], ["Ti", 0.1234, 0.1108, 0.7037], ["O", 0.6442, 0.3204, 0.6171], ["N", 0.149, 0.1433, 0.1797], ["Ti", 0.622, 0.9332, 0.3869], ["N", 0.3629, 0.5857, 0.4711], ["N", 0.4931, 0.022, 0.4678], ["O", 0.0172, 0.4999, 0.4446], ["O", 0.671, 0.0341, 0.2447], ["Sm", 0.4272, 0.3678, 0.3339], ["O", 0.1474, 0.4468, 0.6257], ["O", 0.3196, 0.3633, 0.743], ["O", 0.1804, 0.6427, 0.0238], ["O", 0.6031, 0.5638, 0.0518], ["Ti", 0.5671, 0.1725, 0.5197], ["O", 0.0933, 0.9304, 0.592], ["O", 0.3991, 0.7022, 0.1378], ["Ti", 0.3181, 0.2126, 0.832], ["O", 0.6047, 0.2695, 0.3659], ["O", 0.7678, 0.6926, 0.8991], ["O", 0.7794, 0.2282, 0.8329], ["O", 0.4304, 0.2859, 0.5261], ["O", 0.7965, 0.5947, 0.2992], ["N", 0.8091, 0.9582, 0.9764]]}, "structure_after_r2scan": {"lattice_angstrom": [[11.02, -0.031, 0.022], [-0.031, 10.93, -0.162], [0.022, -0.162, 11.313]], "sites_fractional": [["O", 0.1474, 0.001, 0.3775], ["Ti", 0.6312, 0.2373, 0.7645], ["Ti", 0.866, 0.2021, 0.4875], ["Ti", 0.7997, 0.7583, 0.5212], ["Ti", 0.697, 0.8429, 0.9232], ["N", 0.4847, 0.2615, 0.1621], ["N", 0.9405, 0.0148, 0.1981], ["Ti", 0.9779, 0.3992, 0.5931], ["O", 0.6676, 0.1809, 0.0345], ["O", 0.3022, 0.4553, 0.1499], ["Ti", 0.9734, 0.0146, 0.9528], ["N", 0.5676, 0.1055, 0.6806], ["O", 0.666, 0.8669, 0.5515], ["Ti", 0.4254, 0.5489, 0.0921], ["O", 0.8785, 0.7903, 0.6604], ["O", 0.2086, 0.5972, 0.3035], ["O", 0.4139, 0.8371, 0.6403], ["O", 0.456, 0.042, 0.0437], ["O", 0.3835, 0.5224, 0.9303], ["Ti", 0.1783, 0.5311, 0.4517], ["N", 0.977, 0.185, 0.0079], ["O", 0.4945, 0.5554, 0.2641], ["Ti", 0.1795, 0.7916, 0.9522], ["O", 0.7307, 0.0995, 0.4762], ["O", 0.816, 0.4274, 0.9806], ["N", 0.4938, 0.2857, 0.8619], ["O", 0.9673, 0.223, 0.6135], ["Ti", 0.2714, 0.3171, 0.5764], ["O", 0.9914, 0.2147, 0.3677], ["N", 0.2969, 0.8126, 0.4226], ["O", 0.3405, 0.149, 0.3254], ["Ti", 0.7343, 0.4724, 0.634], ["Ti", 0.8158, 0.2621, 0.9908], ["Ti", 0.5472, 0.9324, 0.655], ["N", 0.1206, 0.7407, 0.8054], ["O", 0.0143, 0.9912, 0.7911], ["O", 0.602, 0.8382, 0.0585], ["O", 0.7243, 0.6122, 0.5515], ["Ti", 0.38, 0.9494, 0.36], ["O", 0.2877, 0.0643, 0.7513], ["Ti", 0.1341, 0.2678, 0.0297], ["O", 0.9989, 0.5905, 0.2018], ["O", 0.8859, 0.4795, 0.7025], ["N", 0.2229, 0.3568, 0.4163], ["N", 0.6309, 0.4949, 0.7833], ["O", 0.1642, 0.6835, 0.56], ["Ti", 0.7963, 0.948, 0.1488], ["Sm", 0.6388, 0.6981, 0.2161], ["O", 0.0617, 0.3629, 0.1723], ["Ti", 0.1264, 0.8458, 0.4376], ["Ti", 0.1757, 0.1854, 0.3791], ["Ti", 0.3309, 0.6969, 0.5924], ["N", 0.0926, 0.9214, 0.0263], ["O", 0.1285, 0.425, 0.9767], ["Ti", 0.0305, 0.8378, 0.7077], ["Ti", 0.4593, 0.4626, 0.7993], ["O", 0.9582, 0.7628, 0.4425], ["Ti", 0.5041, 0.2025, 0.0118], ["O", 0.1429, 0.2256, 0.8074], ["O", 0.8319, 0.7829, 0.1495], ["Ti", 0.7094, 0.5417, 0.9271], ["Ti", 0.9677, 0.1827, 0.196], ["O", 0.0812, 0.8109, 0.2682], ["N", 0.1954, 0.1693, 0.5512], ["N", 0.8304, 0.3657, 0.4983], ["Ti", 0.3244, 0.1224, 0.1588], ["Ti", 0.1166, 0.9558, 0.1929], ["O", 0.3419, 0.8358, 0.9483], ["N", 0.8141, 0.2648, 0.187], ["Sm", 0.8968, 0.4348, 0.3011], ["O", 0.7642, 0.8357, 0.3569], ["O", 0.3663, 0.5877, 0.713], ["Ti", 0.4241, 0.8775, 0.0779], ["Ti", 0.652, 0.2054, 0.2186], ["Ti", 0.3636, 0.6746, 0.3318], ["Sm", 0.1858, 0.5311, 0.8159], ["Ti", 0.1379, 0.5176, 0.1322], ["Ti", 0.92, 0.7236, 0.2763], ["N", 0.5087, 0.8459, 0.3116], ["N", 0.2947, 0.2066, 0.9987], ["N", 0.3043, 0.9491, 0.188], ["O", 0.613, 0.8843, 0.7967], ["Ti", 0.1378, 0.0949, 0.6914], ["O", 0.6449, 0.3196, 0.6248], ["N", 0.1524, 0.1494, 0.1859], ["Ti", 0.6377, 0.9473, 0.3965], ["N", 0.3669, 0.5809, 0.4678], ["N", 0.4966, 0.0265, 0.4696], ["O", 0.0142, 0.5009, 0.4555], ["O", 0.672, 0.0361, 0.2417], ["Sm", 0.4261, 0.372, 0.337], ["O", 0.1446, 0.4405, 0.6276], ["O", 0.3241, 0.3601, 0.7413], ["O", 0.171, 0.6461, 0.0273], ["O", 0.5991, 0.5565, 0.049], ["Ti", 0.5651, 0.179, 0.5217], ["O", 0.1089, 0.9291, 0.594], ["O", 0.3961, 0.7053, 0.1377], ["Ti", 0.3128, 0.2102, 0.8332], ["O", 0.6081, 0.2682, 0.3646], ["O", 0.7689, 0.6937, 0.9065], ["O", 0.7791, 0.2208, 0.8366], ["O", 0.4311, 0.2881, 0.5271], ["O", 0.7966, 0.6094, 0.3107], ["N", 0.8138, 0.9604, 0.9805]]}, "run_times": ["r²SCAN and HSE06 on the channel in our DFT code, 2 runs (3 to 12 atoms): 8 to 30 s each on 16 vCPUs (AMD EPYC, Intel Xeon).", "melt and quench of the film with PET-MAD, 16 runs (122 atoms): 1,576 to 4,232 s each on 4 vCPUs (AMD EPYC).", "relaxation of the sheet on the film with PET-MAD and D3, 16 runs (158 atoms): 434 to 843 s each on 4 vCPUs (AMD EPYC).", "r²SCAN+rVV10 relaxation of the stack in our DFT code, 16 runs (158 atoms): 72 to 212 s each on 16 vCPUs (AMD EPYC, Intel Xeon).", "melt, quench and vibrations of the glass with PET-MAD, on its energy's gradient, 6 runs (105 atoms): 2,290 to 3,700 s each on 4 vCPUs (AMD EPYC, Intel Xeon).", "r²SCAN relaxation of the glass in our DFT code, 6 runs (105 atoms): 213 to 649 s each on 16 vCPUs (AMD EPYC, Intel Xeon).", "levels of the glass in our DFT code, once with HSE06 and twice with dielectric-dependent PBE0, 6 runs (105 atoms): 326 to 633 s each on 16 vCPUs (AMD EPYC, Intel Xeon)."]}